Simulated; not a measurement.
{"formula": "HfZrNiSi2", "space_group": "C2/m", "property": "relaxed structure and formation energy", "method": {"name": "r²SCAN", "program": "dft", "known_error": "On alloys and other crystals with few anions or none in our tests, it missed measured formation enthalpies by 0.05 eV per atom and volumes by 1.5% on average. Its competing phases and elements may have used any of our builds. Put on one zero, their energies agreed within 0.13 meV per atom in nine of ten, but about one magnetic run in fifty ended in another state."}, "notes": ["A learned potential took the relaxation's first steps, and DFT finished it. No distortion of lower symmetry was looked for, except any that an order of spins or orbitals brings, so the crystal may be unstable against one.", "The values with spin–orbit coupling rest on a further run, with no atom moved. All the others leave it out.", "The hull is built from a list of measured and predicted phases of these elements, in the same method. Most of those were relaxed by a learned potential and then loosely by DFT, which in a few left the potential's cell as it was.", "In our tests the cohesive energies of 22 transition metals missed by 0.4 eV per atom on average, and a compound carries its elements' errors in proportion.", "The states at the Fermi level are averaged over about 0.1 eV.", "A label such as Si1 counts that element's sites, in the structure's order.", "Our list of phases has no other structure of this formula, so none was compared."], "structure": {"cell": {"a": 9.725, "b": 3.874, "c": 9.448, "beta": 117.99}, "sites": [["Hf", "4i", 0.1891, 0, 0.1028], ["Zr", "4i", 0.0032, 0, 0.6769], ["Ni", "4i", 0.2816, 0, 0.6486], ["Si", "4i", 0.3529, 0, 0.4355], ["Si", "4i", 0.4807, 0, 0.1172]], "relaxed_in": "r²SCAN", "before_relaxation": {"source": "a calculated one from the Open Quantum Materials Database", "space_group": "C2/m", "cell": {"a": 9.778, "b": 3.886, "c": 9.444, "beta": 117.87}, "sites": [["Hf", "4i", 0.1893, 0, 0.1026], ["Zr", "4i", 0.0031, 0, 0.6769], ["Ni", "4i", 0.2813, 0, 0.647], ["Si", "4i", 0.3551, 0, 0.4349], ["Si", "4i", 0.48, 0, 0.117]]}}, "values": {"formation_energy_eV_per_atom": -0.926, "energy_above_hull_meV_per_atom": 13, "cohesive_energy_eV_per_atom": 6.13, "band_gap_eV": 0.0, "states_at_fermi_level_per_eV_per_atom": 0.6, "unenhanced_sommerfeld_coefficient_mJ_per_K2_per_mol_of_atoms": 1.41, "density_g_per_cm3": 8.13, "volume_Å3_per_atom": 15.72, "magnetic_order": "none", "formation_energy_with_spin_orbit_eV_per_atom": -0.926, "band_gap_with_spin_orbit_eV": 0.0, "states_at_fermi_level_with_spin_orbit_per_eV_per_atom": 0.6, "dimensions_of_bonding": 3, "is_polar": false, "nearest_neighbours_Å": {"Ni–Si": 2.26, "Zr–Si": 2.7, "Hf–Si": 2.75}, "neighbours": {"Hf": "6 Si at 2.75 to 2.85 Å, 2 Ni at 2.95 Å, 3 Hf (1 at 3.25 and 2 at 3.33 Å) and 4 Zr (2 at 3.35, 1 at 3.39 and 1 at 3.55 Å)", "Zr": "7 Si at 2.70 to 3.11 Å, 4 Ni (2 at 2.82, 1 at 2.84 and 1 at 3.02 Å), 1 Zr at 3.31 Å and 4 Hf (2 at 3.35, 1 at 3.39 and 1 at 3.55 Å)", "Ni": "4 Si (2 at 2.26, 1 at 2.33 and 1 at 2.42 Å), 4 Zr (2 at 2.82, 1 at 2.84 and 1 at 3.02 Å) and 2 Hf at 2.95 Å", "Si1": "3 Ni (2 at 2.26 and 1 at 2.42 Å), 1 Si at 2.53 Å, 1 Hf at 2.78 Å and 5 Zr (2 at 2.82, 2 at 2.87 and 1 at 3.11 Å)", "Si2": "1 Ni at 2.33 Å, 1 Si at 2.41 Å, 2 Zr at 2.70 Å and 5 Hf (2 at 2.75, 1 at 2.77 and 2 at 2.85 Å)"}, "shortest_distances_of_other_pairs_Å": {"Ni–Ni": 3.22}, "lowest_mixture_of_other_formulas": [{"formula": "HfNiSi", "space_group": "Pnma", "share_of_atoms": 0.6, "formation_energy_eV_per_atom": -0.912, "structure_is_from": "the Materials Project"}, {"formula": "ZrSi", "space_group": "Cmcm", "share_of_atoms": 0.4, "formation_energy_eV_per_atom": -0.98, "structure_is_from": "the Materials Project"}], "energy_above_that_mixture_meV_per_atom": 13}, "notes_on_the_results": {"notes": ["The formation energy is relative to hcp Hf, ω-Zr (lower in r²SCAN than its usual form), ferromagnetic fcc Ni and diamond Si.", "No lower state came from starting with parallel or opposed spins."]}, "run_times": {"relaxation_and_ground_state": ["The learned potential PET-OMat, first guess at the structure, which DFT may not use (10 atoms): 10 s on 4 vCPUs (AMD EPYC).", "r²SCAN single point, 4 runs (10 atoms): from 14 s (240 k-points, light settings) to 16 s (64 k-points, spin-polarised) on 4 vCPUs (AMD EPYC), summing to 59 s.", "r²SCAN single point, 9 runs: from 10 s (10 atoms, 240 k-points, spin-polarised, light settings) to 35 s (20 atoms, 120 k-points, spin-polarised, light settings) on 16 vCPUs, summing to 2.5 min.", "r²SCAN relaxation (10 atoms, 288 k-points, 5 steps): 9 s on 16 vCPUs (AMD EPYC).", "r²SCAN single point with band energies (10 atoms, 300 k-points, bands at 432 k-points): 19 s on 16 vCPUs (AMD EPYC).", "r²SCAN single point with density of states (10 atoms, 144 k-points, 1,152-point k-mesh for the density of states): 12 s on 16 vCPUs (AMD EPYC).", "r²SCAN+SOC single point with density of states (10 atoms, 144 k-points, 1,152-point k-mesh for the density of states): 55 s on 16 vCPUs (AMD EPYC).", "Together these used 70 vCPU-minutes."]}}